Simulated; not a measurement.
{"formula": "TiN", "space_group": "Fm-3m", "property": "relaxed structure and ground state", "method": {"name": "r²SCAN-L", "program": "VASP 6.6.1", "in_general": "The crystal is relaxed with density functional theory in VASP, a plane-wave PAW code, using r²SCAN-L, a meta-GGA functional that takes the density's Laplacian in place of the orbitals' kinetic energy, with spin. DFT starts from a learned potential's guess (PET-MAD or PET-OMat) where that lies near the starting structure, and from the starting structure too where the guess goes far. A few collinear magnetic orders are tried wherever a moment survives, and the relaxation keeps the starting symmetry unless such an order lowers it. All this is at 0 K, for perfectly ordered crystals, without zero-point energy, spin–orbit coupling, a Hubbard U or long-range dispersion forces. VASP gives the energies, forces and stresses, and our own optimiser moves the atoms and the cell, with the stress corrected for the finite cutoff. With moments it converges badly in VASP at these settings. In our tests on 16 small magnets a tenth of its runs failed, and only four crystals had a result after four or more hours on 16 CPUs. Four elements that it doesn't take here converged in it to energies that seem too low by over 0.1 eV per atom, and a compound could do the same.", "caveats": ["In our tests this functional took one or more elements, which it isn't run on, to energies that seem too low by over 0.1 eV per atom. A compound could do the same."]}, "values": {"volume_Å3_per_atom": 9.5, "density_g_per_cm3": 5.41, "formation_energy_eV_per_atom": -1.864, "band_gap_eV": 0.0, "magnetic_order": "none"}, "structure": {"cell": {"a": 4.236}, "sites": [["Ti", "4a", 0, 0, 0], ["N", "4b", 0.5, 0.5, 0.5]], "relaxed_in": "r²SCAN-L", "starting_structure": "a measured one from the Crystallography Open Database", "before_relaxation": {"space_group": "Fm-3m", "cell": {"a": 4.238}, "sites": [["Ti", "4a", 0, 0, 0], ["N", "4b", 0.5, 0.5, 0.5]]}}, "measured": ["Measured at an unlisted temperature: a = 4.238 Å (Acta Chemica Scandinavica, 1954; COD 1100036). The relaxed volume is 0.1% smaller."], "notes_on_the_results": {"notes": ["Relaxed TiN: space group Fm-3m, 2 atoms in the primitive cell, 9.50 Å³ per atom, 5.41 g/cm³", "Neighbours: Ti has 6 N at 2.12 Å and 12 Ti at 3.00 Å [TiN₆ octahedron]. N has 6 Ti at 2.12 Å.", "Formation energy: −1.864 eV per atom, from hcp Ti (space group P6_3/mmc) and N₂ molecules.", "Magnetism: no moments. No lower state came from starting with parallel spins.", "Band gap (r²SCAN-L): none, so it is a metal. The density of states at the Fermi level, averaged over about 0.1 eV, is 0.43 per eV per atom."]}, "run_times": {"this_calculation": ["VASP, r²SCAN-L single point, 3 runs (2 atoms, light settings): from 25 s (13×13×13 k-mesh) to 36 s (6×6×6 k-mesh, spin-polarised) on 4 vCPUs (AMD EPYC), summing to 94 s.", "The learned potential PET-OMat, finite-difference Hessian to precondition DFT's relaxation, 2 runs (2 atoms): 7 to 8 s each on 4 vCPUs (Intel Xeon).", "VASP, r²SCAN-L relaxation, 2 runs (2 atoms, 3 steps): 53 s (13×13×13 k-mesh) and 91 s (18×18×18 k-mesh) on 4 vCPUs (AMD EPYC).", "VASP, r²SCAN-L single point with band energies (2 atoms, 13×13×13 k-mesh, bands at 182 k-points): 52 s on 4 vCPUs (AMD EPYC).", "Together these used 20 vCPU-minutes."]}}